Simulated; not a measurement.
{"formula": "NbNi2Te2Se", "space_group": "P2_1/m", "property": "electric field gradients and quadrupole couplings", "method": {"name": "r²SCAN+rVV10", "program": "our DFT code", "known_error": "In our tests on 74 crystals, 83 quadrupole couplings of various elements lay typically 10% from the measured ones, and within 25% four times in five, though small ones can be far off."}, "notes": ["The gradients are for atoms at rest. Vzz is the tensor's principal value of largest size. A coupling is the size of eQVzz/h, for the isotope's tabulated quadrupole moment Q (Stone, IAEA, INDC(NDS)-0833, 2021). A site's number counts its element's sites in the structure's order.", "Spin–orbit coupling is left out, which can move the gradients at and beside Te. In our tests it moved some heavy elements' by next to nothing, and Bi's in Bi₂Se₃ by over half."], "caution": "Some of these results are doubtful; see the notes after them.", "values": {"sites": {"Ni1": {"Vzz_1e21_V_per_m2": 3.51, "asymmetry": 0.01, "isotope": "61Ni", "quadrupole_coupling_size_MHz": 13.8, "highest_NQR_line_MHz": 6.88}, "Ni2": {"Vzz_1e21_V_per_m2": -3.71, "asymmetry": 0.41, "isotope": "61Ni", "quadrupole_coupling_size_MHz": 14.5, "highest_NQR_line_MHz": 7.47}, "Nb": {"Vzz_1e21_V_per_m2": -3.58, "asymmetry": 0.01, "Vzz_axis": "at 17° to its shortest bond (to Ni)", "isotope": "93Nb", "quadrupole_coupling_size_MHz": 27.7, "highest_NQR_line_MHz": 4.61}, "Te1": {"Vzz_1e21_V_per_m2": 26.6, "asymmetry": 0.95}, "Te2": {"Vzz_1e21_V_per_m2": -16.8, "asymmetry": 0.6}, "Se": {"Vzz_1e21_V_per_m2": -11.1, "asymmetry": 0.66}}}, "structure": {"cell": {"a": 7.516, "b": 3.559, "c": 10.044, "beta": 106.19}, "sites": [["Ni", "2e", 0.047, 0.25, 0.4302], ["Ni", "2e", 0.5961, 0.25, 0.0908], ["Nb", "2e", 0.2204, 0.25, 0.6932], ["Te", "2e", 0.5867, 0.25, 0.8319], ["Te", "2e", 0.9483, 0.25, 0.1661], ["Se", "2e", 0.7383, 0.25, 0.4959]], "relaxed_in": "r²SCAN+rVV10", "starting_structure": "a calculated one from the Open Quantum Materials Database"}, "ground_state": {"method": "r²SCAN+rVV10", "program": "our DFT code", "energy_above_hull_meV_per_atom": 38, "magnetic_order": "none"}, "notes_on_the_results": {"notes": ["By Löwdin's projections, Nb's d orbitals hold 4.34 electrons, and dxy + dx²−y² − (dxz + dyz)/2 − dz² is −0.06, with z along the axis of Vzz. These counts move charge from anions to cations, so they compare only between sites with like neighbours, and to about 0.03 electron. A positive imbalance makes Vzz more positive, but uneven p orbitals, which aren't counted, often outweigh it.", "The gradient at Ni1 and Ni2 is less sure than the known error says. In our repeats of gradients over 0.3 × 10²¹ V/m² that passed our other checks, our DFT code's and VASP's sizes differed by over a quarter at 17 of 48 sites of Ni and 12 of 44 of Ir, against 4% of all others.", "At Ni1, Ni2, Te1, Te2 and Se, a coarser mesh of k-points may change the gradient by up to a quarter, or by 0.04 × 10²¹ V/m² where it is small.", "Where the asymmetry is near 1, Vzz's sign and axis say little."]}, "run_times": {"this_property": ["Our DFT code, r²SCAN+rVV10 single point with electric field gradients, 2 runs (12 atoms): 13 s (336 k-points) and 59 s (720 k-points) on 16 vCPUs.", "Our DFT code, r²SCAN+rVV10 single point (12 atoms, 336 k-points): 30 s on 16 vCPUs (Intel Xeon).", "Together these used 27 vCPU-minutes."]}}